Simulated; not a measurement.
{"formula": "MnNi7As2Te2", "space_group": "I4/mmm", "property": "orbital make-up of the electronic states", "method": {"name": "r²SCAN, with Löwdin's projections of the states", "program": "our DFT code", "known_error": "In our tests on 61 crystals, our DFT code and VASP agreed within 0.05 eV on a centre and 1 point on a share nine times in ten, but another choice of orbitals often changes a share by 10 to 60% of itself, and typically moves a centre by 0.1 eV, or by 0.3 for an early metal's d and 0.7 for a metal's p."}, "notes": ["Our DFT code projects the states on free atoms' orbitals, made orthogonal by Löwdin's method, and our own script averages over energy, so counts and shares are approximate.", "A shell's centre is the mean energy of the middle 80% of its filled states, over all its element's atoms, and its marks are the means around their 10% and 90% points. Its count includes its share of the bonds, so a formally empty shell has one too.", "Energies are from the Fermi level, and states are counted down to −12 eV, or −17 for As 4s, As 4p, Te 5s and Te 5p. A shell may have gaps between its marks, so its centre is a mean and needn't be a level. Weight in a distant band can pull a mark far out, and the centre too.", "Densities of states are of both spins, and are converged to about 5%, except beside narrow peaks and in dips. Those at the Fermi level are averaged over about 0.1 eV, so beside a steep edge they take in its tail.", "The rest of the states lies in shells that aren't named, such as most elements' outer s, or in no orbital, as between the atoms. Most metals' empty p shells aren't projected on, so their neighbours' counts and shares take in part of that weight.", "These states are calculated without spin–orbit coupling, which would split Te 5p.", "The remaining notes are on the crystal's structure and ground state.", "r²SCAN can give a metal moments that are too large, or that the real one lacks, and can choose the wrong order."], "structure": {"cell": {"a": 3.65, "c": 27.556}, "sites": [["Mn", "2a", 0, 0, 0], ["Ni", "2b", 0, 0, 0.5], ["Ni", "4e", 0, 0, 0.3009], ["Ni", "8g", 0, 0.5, 0.0635], ["As", "4e", 0, 0, 0.3855], ["Te", "4e", 0, 0, 0.2073]], "relaxed_in": "r²SCAN", "starting_structure": "a calculated one from the Alexandria database"}, "values": {"filled_shells": {"Mn 3d": {"electrons_per_atom": 5.6, "centre_eV": -2.72, "lower_mark_eV": -4.3, "upper_mark_eV": -0.7}, "Ni 3d": {"electrons_per_atom": 8.9, "centre_eV": -2.06, "lower_mark_eV": -3.8, "upper_mark_eV": -0.8}, "As 4s": {"electrons_per_atom": 1.7, "centre_eV": -11.51, "lower_mark_eV": -12.5, "upper_mark_eV": -6.0}, "As 4p": {"electrons_per_atom": 3.7, "centre_eV": -3.89, "lower_mark_eV": -6.0, "upper_mark_eV": -1.2}, "Te 5s": {"electrons_per_atom": 1.9, "centre_eV": -12.04, "lower_mark_eV": -13.6, "upper_mark_eV": -7.1}, "Te 5p": {"electrons_per_atom": 4.2, "centre_eV": -4.09, "lower_mark_eV": -6.6, "upper_mark_eV": -1.0}}, "states_at_the_fermi_level_per_eV_per_atom": 0.47, "mean_states_per_eV_per_atom_in_ranges_from_the_fermi_level": {"−1.5 to 0 eV": 1.31, "−0.3 to 0 eV": 0.58, "0 to 0.3 eV": 0.46, "0 to 1.5 eV": 0.5}, "shares_at_the_fermi_level_percent": {"Ni 3d": 57, "Te 5p": 16, "As 4p": 11, "Mn 3d": 5, "Te 5s": 1, "As 4s": 1, "the rest": 9}, "states_at_the_fermi_level_per_eV_per_atom_of_its_element": {"Mn 3d": 0.25, "Ni 3d": 0.46, "As 4s": 0.026, "As 4p": 0.3, "Te 5s": 0.034, "Te 5p": 0.45}}, "ground_state": {"method": "r²SCAN", "program": "our DFT code", "energy_above_hull_meV_per_atom": 81, "magnetic_order": "ferromagnetic"}, "notes_on_the_results": {"notes": ["Within 1.5 eV of the Fermi level the density of states, per eV and atom and averaged over about 0.1 eV, is highest (2.03) at the lower end of that range. Within 1.5 eV of the Fermi level it is lowest (0.43) at the upper end of that range."]}, "run_times": {"this_property": ["Our DFT code, r²SCAN single point with density of states (12 atoms, 10×10×10 k-mesh, 18×18×18 k-mesh for the density of states, spin-polarised): 4.6 min on 16 vCPUs (Intel Xeon)."]}}